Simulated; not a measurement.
{"formula": "Hf3Zr3In2", "space_group": "Pmmm", "property": "optical response and colour of a metal", "method": {"name": "r²SCAN", "program": "dft", "known_error": "In our tests on 21 metals, its reflectance near 633 nm missed the measured one by 4 percentage points in the median, but by 19 to 28 in copper, TiN and AuAl₂, and in an earlier test by 38 in VN."}, "notes": ["The spectrum is that of independent particles, without local fields or spin–orbit coupling. The free electrons' damping isn't calculated, but taken as 0.1 eV. The transitions between bands are smeared by 0.1 eV, and their lifetimes, which would smooth peaks and dips, are left out.", "A reflectance is a flat surface's at normal incidence, and the colour is that of its mirror reflection in daylight. They and ε are means over polarisations. The film is free-standing and has that mean ε, and the sunlight is AM1.5G. The sphere is far smaller than the wavelength, and a value for a range is a mean over photon energy.", "The lowest plasmon is taken as the first energy at which ε₁ rises through zero with an ε₂ under 2, or under 5 if that zero is sharp. The strongest peak of energy loss can lie far higher. Over 8 eV ε₁ often grazes zero, so the plasmon can be many eV wide, and another zero could have counted. Its energy hasn't been tested against measurement."], "structure": {"cell": {"a": 4.43, "b": 4.442, "c": 8.904}, "sites": [["Hf", "1a", 0, 0, 0], ["Hf", "1c", 0, 0, 0.5], ["Hf", "1f", 0.5, 0.5, 0], ["Zr", "1h", 0.5, 0.5, 0.5], ["Zr", "2s", 0.5, 0, 0.2484], ["In", "2r", 0, 0.5, 0.249]], "relaxed_in": "r²SCAN", "starting_structure": "a calculated one from the Alexandria database"}, "values": {"unscreened_plasma_energy_of_free_electrons_eV": 3.43, "least_unscreened_plasma_energy_over_polarisations_eV": 3.31, "polarisation_of_plasmon_and_onset": "none, as they are those of the mean ε", "lowest_plasmon_eV": 14.83, "interband_onset_eV": null, "reflectance_percent": {"450 nm": 54, "550 nm": 55, "633 nm": 61, "650 nm": 61}, "permittivity_at_633_nm": {"ε1": -5.7, "ε2": 22}, "interband_ε2": {"0.5 eV": 59, "0.75 eV": 60, "1 eV": 56, "1.25 eV": 40, "1.5 eV": 30, "2 eV": 21, "3 eV": 14, "5 eV": 6.7}, "plasmonic_quality_−ε1/ε2_at_633_nm": 0.26, "colour_CIELAB": {"L*": 80, "a*": 4, "b*": 3, "C*": 4}, "sunlight_absorbed_by_an_opaque_piece_percent": 38, "daylight_through_a_10_nm_film_percent": 24, "width_of_hyperbolic_range_eV": 0.0, "absorption_of_a_small_sphere_in_water_um2_per_um3": {"400 to 700 nm": 16, "700 to 1350 nm": 4.2}, "mean_interband_ε2_from_800_to_2500_nm": 49}, "ground_state": {"method": "r²SCAN", "program": "dft", "energy_above_hull_meV_per_atom": 6, "magnetic_order": "none"}, "notes_on_the_results": {"notes": ["The free electrons' plasma energy is 3.43 eV (3.3 along a, 3.4 along b and 3.5 along c). The mean ε₁ first rises through zero at 0.52 eV, but with an ε₂ of 67 that is too damped to count as a plasmon. The lowest zero that is sharp, or has little loss, is the plasmon at 14.83 eV.", "Up to 8 eV, the mean ε₂ of the transitions between bands has local peaks of 12 at 4.2 eV and 10 at 7.1 eV. It is already over 1 at 0.3 eV, the lowest energy that is looked at, so no onset is given. A clear window, in which it stays under 1 just above the plasmon, is looked for only where the plasmon lies under 5 eV.", "The absorption of a small sphere of it in water has no strong, clear peak between 0.5 and 5 eV, but rises to 78 μm² per μm³ by 5 eV. The sphere's plasmon needs ε₁ near −3.5 and a small ε₂.", "From 3.68 eV to 4.06 eV, ε₁ is negative for one polarisation and positive for another, and that is the widest of several such stretches. But to count as hyperbolic it has to be larger in size than ε₂ in both, and no such range is 0.05 eV wide. Within that stretch it comes nearest at 3.96 eV, where ε is −0.66 + 12i along a, −0.78 + 11i along b and 0.49 + 10i along c."]}, "run_times": {"this_property": ["r²SCAN single point with independent-particle optics (8 atoms, 392 k-points, 196-point k-mesh for the optics, 151 bands, k·p interpolation between the k-points): 84 s on 4 vCPUs (AMD EPYC)."]}}